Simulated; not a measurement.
{"formula": "CsCuCl6", "space_group": "P-1", "property": "band gap", "method": {"name": "HSE06, without phonons or spin–orbit coupling, but for the values that name the coupling", "program": "dft", "known_error": "In our one test on a compound with trivalent Cu, Ag or Au, the mixed-valent AgO, HSE06's gap was a few tenths of an eV narrower than the measured one, though it often overstates other metals' gaps between d levels."}, "notes": ["If this gap lies between the filled and the empty d levels of Cu, HSE06 may overstate it, since in pyrite it sets such levels over 1 eV farther apart than GW does (Zhang and Jiang, 2021, Front. Chem. 9, 747972).", "HSE06's band edges were sought on its k-mesh, at points where the ground state's bands lie at or near their edges, and where its own levels pointed to a narrower gap. So a place that symmetry doesn't fix is usually taken from those bands, and is only rough.", "Coordinates of k are in the reciprocal axes of the conventional cell."], "caution": "The crystal's structure or ground state is in some doubt; see the notes after the results.", "structure": {"cell": {"a": 5.795, "b": 6.821, "c": 6.536, "alpha": 76.26, "beta": 98.43, "gamma": 70.21}, "sites": [["Cs", "1a", 0, 0, 0], ["Cu", "1f", 0.5, 0, 0.5], ["Cl", "2i", 0.1824, 0.4303, 0.0985], ["Cl", "2i", 0.3124, 0.7854, 0.6187], ["Cl", "2i", 0.3641, 0.1972, 0.7049]], "relaxed_in": "r²SCAN+rVV10", "starting_structure": "a calculated one from the Alexandria database"}, "values": {"band_gap_eV": 1.75, "gap_type": "indirect", "valence_top_at": "near k = (−0.36, 0.01, 0.33)", "conduction_bottom_at": "zone-boundary point k = (0, 0.5, 0.5)", "least_direct_gap_eV": 1.97, "least_direct_gap_at": "near k = (−0.32, 0.21, 0.43)", "band_gap_with_spin_orbit_eV": 1.75}, "ground_state": {"method": "r²SCAN+rVV10", "program": "dft", "energy_above_hull_meV_per_atom": 55, "band_gap_eV": 0.78, "magnetic_order": "none"}, "notes_on_the_results": {"notes": ["Spin–orbit coupling doesn't change the gap in r²SCAN on this structure, and so is taken not to change HSE06's.", "In hindsight, the test on AgO probably shows no error of HSE06's.", "The remaining notes are on the crystal's structure and ground state.", "The crystal's relaxation moved far from the starting structure."]}, "run_times": {"this_property": ["HSE06 single point with band energies (8 atoms, 80 k-points, bands at 8 k-points): 13 s on 16 vCPUs (AMD EPYC).", "r²SCAN single point (8 atoms, 48 k-points): 14 s on 4 vCPUs (Intel Xeon).", "r²SCAN single point (8 atoms, 180 k-points): 13 s on 16 vCPUs (Intel Xeon).", "r²SCAN single point with band energies, 2 runs (8 atoms, 96 k-points): 9 s (bands at 85 k-points) and 14 s (bands at 303 k-points) on 16 vCPUs (Intel Xeon).", "r²SCAN single point with band energies (8 atoms, 96 k-points, bands at 15 k-points): 16 s on 4 vCPUs (Intel Xeon).", "r²SCAN+SOC single point with band energies (8 atoms, 80 k-points, with a search for the band edges over many further k-points): 15 s on 16 vCPUs (Intel Xeon).", "Together these used 19 vCPU-minutes.", "Of these, the runs added for a study of the band edges with spin–orbit coupling (methods run: r²SCAN, r²SCAN+SOC) used 16 vCPU-minutes.", "A calculation may also rest on runs that weren't added for it."]}}